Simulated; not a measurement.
{"formula": "LiZrP", "space_group": "I4/mmm", "property": "relaxed structure and formation energy", "method": {"name": "r²SCAN", "program": "dft", "known_error": "On compounds other than oxides and halides in our tests, it missed measured formation enthalpies by 0.06 eV per atom and volumes by 1.6% on average. Its competing phases and elements may have used any of our builds. Put on one zero, their energies agreed within 0.13 meV per atom in nine of ten, but about one magnetic run in fifty ended in another state."}, "notes": ["A learned potential took the relaxation's first steps, and DFT finished it. No distortion of lower symmetry was looked for, except any that an order of spins or orbitals brings, so the crystal may be unstable against one.", "The hull is built from a list of measured and predicted phases of these elements, in the same method. Most of those were relaxed by a learned potential and then loosely by DFT, which in a few left the potential's cell as it was.", "In our tests the cohesive energies of 22 transition metals missed by 0.4 eV per atom on average, and a compound carries its elements' errors in proportion.", "The states at the Fermi level are averaged over about 0.1 eV.", "Our list of phases has no other structure of this formula, so none was compared."], "values": {"formation_energy_eV_per_atom": -1.125, "energy_above_hull_meV_per_atom": 0, "cohesive_energy_eV_per_atom": 4.68, "band_gap_eV": 0.0, "states_at_fermi_level_per_eV_per_atom": 0.4, "unenhanced_sommerfeld_coefficient_mJ_per_K2_per_mol_of_atoms": 0.95, "density_g_per_cm3": 4.47, "volume_Å3_per_atom": 16.0, "magnetic_order": "none", "dimensions_of_bonding": 3, "is_polar": false, "nearest_neighbours_Å": {"Li–Li": 2.59, "Li–P": 2.61, "Zr–P": 2.68}, "neighbours": {"Li": "4 Li at 2.59 Å, 4 P at 2.61 Å and 4 Zr at 3.14 Å", "Zr": "5 P (4 at 2.68 and 1 at 2.72 Å), 4 Li at 3.14 Å and 8 Zr (4 at 3.30 and 4 at 3.67 Å)", "P": "4 Li at 2.61 Å and 5 Zr (4 at 2.68 and 1 at 2.72 Å)"}, "lowest_mixture_of_other_formulas": [{"formula": "Zr3P2", "space_group": "Pnma", "share_of_atoms": 0.556, "formation_energy_eV_per_atom": -1.387, "structure_is_by_analogy": true}, {"formula": "Li3P", "space_group": "P6_3/mmc", "share_of_atoms": 0.444, "formation_energy_eV_per_atom": -0.799, "structure_is_from": "the Materials Project"}], "energy_above_that_mixture_meV_per_atom": 0}, "structure": {"cell": {"a": 3.67, "c": 14.254}, "sites": [["Li", "4c", 0, 0.5, 0], ["Zr", "4e", 0, 0, 0.1786], ["P", "4e", 0, 0, 0.3695]], "relaxed_in": "r²SCAN", "before_relaxation": {"source": "a guess, made by putting other elements into another crystal's structure, and relaxing or resizing it with learned potentials", "space_group": "I4/mmm", "cell": {"a": 3.691, "c": 14.077}, "sites": [["Li", "4c", 0, 0.5, 0], ["Zr", "4e", 0, 0, 0.1765], ["P", "4e", 0, 0, 0.3672]]}}, "notes_on_the_results": {"notes": ["Through its 4 P, Li shares edges with 6 Li and 4 Zr, and corners with 12 Zr. Through its 5 P, Zr shares edges with 4 Li and 8 Zr, and corners with 12 Li and 4 Zr (Zr–P–Zr 150°).", "The formation energy is relative to bcc Li, ω-Zr (lower in r²SCAN than its usual form) and black P (measured enthalpies usually start from red P or else from white P, which lies higher).", "The relaxed crystal is itself among the listed phases, one built by analogy with a form of ZrTiAs.", "No lower state came from starting with parallel or opposed spins."]}, "run_times": {"relaxation_and_ground_state": ["The learned potential PET-MAD, first guess at the structure, which DFT may not use (6 atoms): 15 s on 4 vCPUs (Intel Xeon).", "r²SCAN single point, 12 runs: from 6 s (6 atoms, 392 k-points, light settings) to 20 s (12 atoms, 200 k-points, spin-polarised, light settings) on 4 vCPUs (Intel Xeon), summing to 2.4 min.", "r²SCAN relaxation (6 atoms, 400 k-points, 6 steps): 14 s on 4 vCPUs (Intel Xeon).", "r²SCAN single point with band energies (6 atoms, 512 k-points, bands at 223 k-points): 18 s on 4 vCPUs (Intel Xeon).", "Together these used 13 vCPU-minutes."]}}